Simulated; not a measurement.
{"formula": "Pt2Zn", "space_group": "Pnma", "property": "orbital make-up of the electronic states", "method": {"name": "r²SCAN, with Löwdin's projections of the states", "program": "our DFT code", "known_error": "In our tests on 61 crystals, our DFT code and VASP agreed within 0.05 eV on a centre and 1 point on a share nine times in ten, but another choice of orbitals often changes a share by 10 to 60% of itself, and typically moves a centre by 0.1 eV, or by 0.3 for an early metal's d and 0.7 for a metal's p."}, "notes": ["Our DFT code projects the states on free atoms' orbitals, made orthogonal by Löwdin's method, and our own script averages over energy, so counts and shares are approximate.", "A shell's centre is the mean energy of the middle 80% of its filled states, over all its element's atoms, and its marks are the means around their 10% and 90% points. Its count includes its share of the bonds, so a formally empty shell has one too.", "In our tests against measurement (in arXiv:1505.05245 and arXiv:2007.11150), r²SCAN put the d states of Zn and Cd 1.6 to 3.2 eV too high.", "Energies are from the Fermi level, and states are counted down to −12 eV, or −17 for Zn 3d. A shell may have gaps between its marks, so its centre is a mean and needn't be a level. Weight in a distant band can pull a mark far out, and the centre too.", "Densities of states are of both spins, and are converged to about 5%, except beside narrow peaks and in dips. Those at the Fermi level are averaged over about 0.1 eV, so beside a steep edge they take in its tail.", "The rest of the states lies in shells that aren't named, such as most elements' outer s, or in no orbital, as between the atoms. Most metals' empty p shells aren't projected on, so their neighbours' counts and shares take in part of that weight.", "These states are calculated without spin–orbit coupling, which would split Pt 5d."], "structure": {"cell": {"a": 5.484, "b": 3.952, "c": 8.093}, "sites": [["Pt", "4c", 0.095, 0.25, 0.2354], ["Pt", "4c", 0.1374, 0.25, 0.578], ["Zn", "4c", 0.1445, 0.25, 0.9084]], "relaxed_in": "r²SCAN", "starting_structure": "a calculated one from the Alexandria database"}, "values": {"filled_shells": {"Pt 5d": {"electrons_per_atom": 9.2, "centre_eV": -3.25, "lower_mark_eV": -6.0, "upper_mark_eV": -1.0}, "Zn 3d": {"electrons_per_atom": 10.0, "centre_eV": -7.23, "lower_mark_eV": -7.6, "upper_mark_eV": -6.0}}, "states_at_the_fermi_level_per_eV_per_atom": 0.48, "mean_states_per_eV_per_atom_in_ranges_from_the_fermi_level": {"−1.5 to 0 eV": 0.92, "−0.3 to 0 eV": 0.39, "0 to 0.3 eV": 0.43, "0 to 1.5 eV": 0.33}, "shares_at_the_fermi_level_percent": {"Pt 5d": 81, "Zn 3d": 1, "the rest": 19}, "states_at_the_fermi_level_per_eV_per_atom_of_its_element": {"Pt 5d": 0.57, "Zn 3d": 0.009}}, "ground_state": {"method": "r²SCAN", "program": "our DFT code", "energy_above_hull_meV_per_atom": 5, "magnetic_order": "none"}, "notes_on_the_results": {"notes": ["Within 1.5 eV of the Fermi level the density of states, per eV and atom and averaged over about 0.1 eV, is highest (1.56) at −1.10 eV. Within 1.5 eV of the Fermi level it is lowest (0.20) at the upper end of that range."]}, "run_times": {"this_property": ["Our DFT code, r²SCAN single point with density of states (12 atoms, 315 k-points, 1,632-point k-mesh for the density of states): 35 s on 16 vCPUs (Intel Xeon)."]}}